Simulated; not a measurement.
{"formula": "Ca3Si2As4", "space_group": "C2/c", "property": "effective masses", "method": {"name": "r²SCAN without spin–orbit coupling or phonons, as the bare bands' conductivity masses, averaged over each edge's carriers at 300 K", "program": "The DFT code and BoltzTraP2 26.3.1", "known_error": "In our tests against HSE06 with spin–orbit coupling, r²SCAN's mean masses were 8% off for the electrons of 12 semiconductors and 13% off for the holes of nine, which were mostly too light."}, "notes": ["A carrier's mass is the harmonic mean over directions.", "The distance to the next band is the least at one k-point, among the states within 0.1 eV of the edge.", "The remaining notes are on the crystal's structure and ground state.", "The gap in r²SCAN is typically 20 to 30% too narrow, by our tests."], "values": {"electron_mass_mₑ": 0.44, "electron_masses_by_direction_mₑ": {"along b": 0.24, "at 7° from a": 0.44, "at 7° from the normal to the ab plane": 3.9}, "electron_density_of_states_mass_mₑ": 0.83, "effective_density_of_conduction_states_at_300_K_per_cm3": 1.9e+19, "conduction_bottom_at": "Γ", "distance_to_the_next_conduction_band_eV": 0.83, "hole_mass_mₑ": 0.46, "hole_masses_by_direction_mₑ": {"at 3° from c": 0.2, "along b": 1.2, "at 3° from the normal to the bc plane": 1.2}, "hole_density_of_states_mass_mₑ": 0.61, "effective_density_of_valence_states_at_300_K_per_cm3": 1.2e+19, "valence_top_at": "Γ", "distance_to_the_next_valence_band_eV": 0.25}, "structure": {"cell": {"a": 8.896, "b": 16.271, "c": 7.102, "beta": 122.57}, "sites": [["Ca", "4e", 0, 0.0595, 0.25], ["Ca", "4e", 0, 0.5639, 0.25], ["Ca", "4e", 0, 0.8166, 0.25], ["Si", "8f", 0.1549, 0.3223, 0.3453], ["As", "8f", 0.2471, 0.1953, 0.2697], ["As", "8f", 0.2495, 0.4379, 0.2496]], "relaxed_in": "r²SCAN", "starting_structure": "a calculated one from the Open Quantum Materials Database"}, "ground_state": {"method": "r²SCAN", "program": "dft", "energy_above_hull_meV_per_atom": 9, "magnetic_order": "none"}, "notes_on_the_results": {"notes": ["The remaining notes are on the crystal's structure and ground state.", "The crystal lies 9 meV per atom above another structure of this formula, a measured one (COD 1528464) in space group P2_1/c."]}, "run_times": {"this_property": ["r²SCAN single point with band energies, 6 runs (18 atoms, 24 k-points): from 11 s (bands at 44 k-points) to 42 s (bands at 320 k-points) on 16 vCPUs (AMD EPYC), summing to 3.1 min.", "BoltzTraP2, band interpolation and Boltzmann transport (18 atoms, 5 bands, 803 irreducible k-points): 25 s on 4 vCPUs (AMD EPYC).", "Together these used 52 vCPU-minutes."]}}